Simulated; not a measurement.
{"formula": "InS", "space_group": "R-3m", "property": "refractive index and optical absorption", "method": {"name": "r²SCAN+rVV10 by independent particles, moved to HSE06's gap, without excitons, local fields, phonons or spin–orbit coupling", "program": "dft", "known_error": "In our tests on 54 crystals with direct gaps over 1.2 eV, it missed the refractive index measured below the gap by 3% on average, while Abbe numbers were about a quarter too high, and absorption near the edge was often only half the measured."}, "notes": ["Local fields would lower the index and the absorption most for light polarised perpendicular to its layers. In our tests on four layered semiconductors, that index less the one within the layers was 0.2 to 0.6 too high, so a large birefringence may be half the real one, and a small one many times too small or of the wrong sign.", "The onsets share the error of HSE06's gap. In our tests on 150 semiconductors to which it gave 1 to 4 eV, HSE06 missed the measured gap by 0.3 eV on average, and was up to about 1 eV too narrow in ionic ones.", "Coordinates of k are in the reciprocal axes of the conventional cell.", "The remaining notes are on the crystal's structure and ground state.", "The gap in r²SCAN+rVV10 is typically 20 to 30% too narrow, by our tests."], "caution": "Some of these results are doubtful; see the notes after them.", "structure": {"cell": {"a": 3.875, "c": 24.407}, "sites": [["In", "6c", 0, 0, 0.0572], ["S", "6c", 0, 0, 0.2284]], "relaxed_in": "r²SCAN+rVV10", "starting_structure": "a guess, made by putting other elements into another crystal's structure, and relaxing or resizing it with learned potentials"}, "values": {"refractive_index_at_long_wavelengths": 2.55, "electronic_permittivity": 6.52, "refractive_index_at_589_nm": 2.76, "refractive_index_at_589_nm_by_polarisation": {"across c": 2.68, "along c": 2.92}, "birefringence_at_long_wavelengths": 0.152, "birefringence_at_589_nm": 0.24, "abbe_number": null, "onset_of_direct_absorption_at_1_per_μm_eV": 1.68, "onset_above_band_gap_eV": 0.07, "onset_of_direct_absorption_at_10_per_μm_eV": 3.42, "direct_absorption_at_589_nm_per_μm": 2.3, "efficiency_of_an_ideal_solar_cell_0.5_μm_thick_by_direct_absorption_percent": 25.9}, "ground_state": {"method": "r²SCAN+rVV10", "program": "dft", "energy_above_hull_meV_per_atom": 18, "magnetic_order": "none"}, "notes_on_the_results": {"notes": ["Every transition is moved up by 0.45 eV, which makes the least direct gap 1.60 eV, as in HSE06. That is also its band gap.", "The transition across r²SCAN+rVV10's least direct gap, at the zone-boundary point k = (0, 0, 1.5), is allowed: its Kane energy 2|p|²/m is 2.69 eV, as a mean over polarisations (0.00 across c and 8.1 along c).", "Some polarisation reaches 1 per μm at 1.61 eV, and at 3.01 eV all of them do, a spread of 1.39 eV. By axis, it is first reached at 3.01 eV across c and 1.61 eV along c.", "Up to 9 eV, the mean ε₂, smoothed, has peaks of 8.0 at 4.2 eV, 12 at 5.2 eV and 11 at 6.6 eV.", "Light of 589 nm lies above the direct gap, so the index there is the real part of a complex one, which we haven't tested and which can change fast with the wavelength. The mean index rises by 0.0957 from 656 to 486 nm, for an Abbe number of 18.4, which doesn't count, since the crystal absorbs at or near those wavelengths.", "Sunlight (AM1.5G) offers 25.3 mA/cm² above the band gap of 1.60 eV, of which a film 500 nm thick on a mirror, with no reflection at its front, absorbs 21.6. With only the radiative loss of a perfect absorber with that gap, a film's efficiency would be 25.9%.", "The remaining notes are on the crystal's structure and ground state.", "The crystal lies 18 meV per atom above another structure of this formula, a measured one (COD 1540925) in space group Pnnm."]}, "run_times": {"this_property": ["HSE06 single point (4 atoms, 196 k-points): 8 s on 16 vCPUs (AMD EPYC).", "r²SCAN+rVV10 single point with independent-particle optics, 2 runs (4 atoms, 196 k-points): 6 s (1 k-point for the optics, 7 empty bands) and 27 s (20 empty bands) on 4 vCPUs (AMD EPYC).", "Together these used 4.3 vCPU-minutes."]}}